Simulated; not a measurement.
{"formula": "Mg2GeO4", "space_group": "Fd-3m", "property": "shifts of the vibrations at Γ with pressure", "method": {"name": "harmonic modes at Γ, from force constants by perturbation theory in r²SCAN, in cells with 2% less and more volume, with the shape and atoms relaxed", "program": "The DFT code, with our own scripts for the modes and their slopes", "known_error": "In our tests on 14 insulators without moments, half of 62 measured slopes, all under 10 cm⁻¹ per GPa, were met within 0.4, and nine in ten within 1.1."}, "notes": ["A Grüneisen parameter is −d ln ν/d ln V, and a slope is that times the frequency over the bulk modulus, both at zero pressure and 0 K.", "Polar modes are taken at their transverse frequencies.", "In our tests, two codes' Grüneisen parameters differed by up to 0.15 for lines above 170 cm⁻¹, and mostly by up to 0.4 for those from 90 to 150, and none under 90 was compared.", "The remaining notes are on the crystal's structure and ground state.", "The measured crystal that matches it was made under high pressure, and may be only metastable at normal pressure.", "The gap in r²SCAN is typically 20 to 30% too narrow, by our tests."], "caution": "The crystal's structure or ground state is in some doubt; see the notes after the results.", "structure": {"origin_choice": 2, "cell": {"a": 8.248}, "sites": [["Mg", "16c", 0, 0, 0], ["Ge", "8b", 0.375, 0.375, 0.375], ["O", "32e", 0.2502, 0.2502, 0.2502]], "relaxed_in": "r²SCAN", "starting_structure": "a measured one from the Crystallography Open Database"}, "values": {"highest_mode_slope_cm-1_per_GPa": 5.3, "highest_mode_gruneisen_parameter": 1.23, "least_gruneisen_parameter_of_modes_from_50_cm-1": 0.02, "modes": [{"frequency_cm-1": 212, "symmetry": "T2g", "allowed_in": "Raman", "gruneisen_parameter": 1.12, "slope_cm-1_per_GPa": 1.3, "kinetic_energy_and_motion": "Ge 76%, O 24%; shifts GeO₄ groups"}, {"frequency_cm-1": 267, "symmetry": "T1u", "allowed_in": "infrared", "gruneisen_parameter": 0.02, "slope_cm-1_per_GPa": 0.0, "kinetic_energy_and_motion": "Mg 40%, Ge 33%, O 28%"}, {"frequency_cm-1": 343, "symmetry": "Eg", "allowed_in": "Raman", "gruneisen_parameter": 1.23, "slope_cm-1_per_GPa": 2.4, "kinetic_energy_and_motion": "O 100%; bends GeO₄ groups"}, {"frequency_cm-1": 404, "symmetry": "T1u", "allowed_in": "infrared", "gruneisen_parameter": 2.0, "slope_cm-1_per_GPa": 4.5, "kinetic_energy_and_motion": "Mg 59%, O 40%; stretches Mg–O"}, {"frequency_cm-1": 481, "symmetry": "T1u", "allowed_in": "infrared", "gruneisen_parameter": 1.31, "slope_cm-1_per_GPa": 3.6, "kinetic_energy_and_motion": "Mg 75%; stretches Mg–O"}, {"frequency_cm-1": 519, "symmetry": "T2g", "allowed_in": "Raman", "gruneisen_parameter": 0.94, "slope_cm-1_per_GPa": 2.8, "kinetic_energy_and_motion": "O 89%; bends GeO₄ groups"}, {"frequency_cm-1": 663, "symmetry": "T1u", "allowed_in": "infrared", "gruneisen_parameter": 1.59, "slope_cm-1_per_GPa": 5.9, "kinetic_energy_and_motion": "O 84%, Ge 16%; stretches Ge–O antisymmetrically"}, {"frequency_cm-1": 666, "symmetry": "T2g", "allowed_in": "Raman", "gruneisen_parameter": 1.55, "slope_cm-1_per_GPa": 5.8, "kinetic_energy_and_motion": "O 87%; stretches Ge–O antisymmetrically"}, {"frequency_cm-1": 758, "symmetry": "A2u", "allowed_in": "neither Raman nor infrared", "gruneisen_parameter": 1.33, "slope_cm-1_per_GPa": 5.7, "kinetic_energy_and_motion": "O 99%; stretches Ge–O symmetrically"}, {"frequency_cm-1": 771, "symmetry": "A1g", "allowed_in": "Raman", "gruneisen_parameter": 1.23, "slope_cm-1_per_GPa": 5.3, "kinetic_energy_and_motion": "O 100%; stretches Ge–O symmetrically"}], "other_modes_as_cm-1_and_gruneisen_parameter": [[214, 1.18], [335, 1.29], [343, 1.49], [429, 1.84], [521, 1.27], [551, 0.93]], "bulk_modulus_GPa": 177}, "measured": ["The measured highest zone-centre phonon that isn't an LO mode is 777 cm⁻¹, at room temperature (quoted by Pramanik et al., arXiv:2012.13310, 2020).", "A measured frequency includes anharmonicity, which a harmonic one leaves out, and a mode that the measurement doesn't see can lie higher.", "Measured: bulk modulus 179 GPa (spinel, single crystal, 298 K, adiabatic)."], "ground_state": {"method": "r²SCAN", "program": "dft", "energy_above_hull_meV_per_atom": 0, "magnetic_order": "none"}, "notes_on_the_results": {"notes": ["A separate calculation of its harmonic spectrum, by frozen waves, found no imaginary mode at its own wavevectors.", "The remaining notes are on the crystal's structure and ground state.", "Learned potentials relaxed some other structures of this formula and put them higher, and DFT didn't calculate them, so one may still be lower."]}, "run_times": {"this_property": ["r²SCAN relaxation in a fixed cell, 3 runs (14 atoms, 7×7×7 k-mesh, 3 steps): 31 to 34 s each on 4 vCPUs (AMD EPYC), summing to 99 s.", "r²SCAN DFPT Γ-point phonons with their ground state, 3 runs (14 atoms, 4×4×4 k-mesh): 26 to 71 s each on 16 vCPUs, summing to 2.4 min.", "Together these used 46 vCPU-minutes."]}}